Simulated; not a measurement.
{"formula": "Y2PdGe", "space_group": "Amm2", "property": "electric field gradients and quadrupole couplings", "method": {"name": "r²SCAN", "program": "our DFT code", "known_error": "In our tests on 74 crystals, 83 quadrupole couplings of various elements lay typically 10% from the measured ones, and within 25% four times in five, though small ones can be far off."}, "notes": ["The gradients are for atoms at rest. Vzz is the tensor's principal value of largest size. A coupling is the size of eQVzz/h, for the isotope's tabulated quadrupole moment Q (Stone, IAEA, INDC(NDS)-0833, 2021). A site's number counts its element's sites in the structure's order.", "The gradient at Pd is what is left of large parts that cancel. In our repeats of gradients over 0.3 × 10²¹ V/m² that passed our other checks, our DFT code's and VASP's sizes differed by over a quarter at 3 of 36 sites of Pd and 12 of 55 of Pt."], "caution": "Some of these results are doubtful; see the notes after them.", "values": {"sites": {"Y1": {"Vzz_1e21_V_per_m2": 1.83, "asymmetry": 0.27}, "Y2": {"Vzz_1e21_V_per_m2": 1.75, "asymmetry": 0.42}, "Pd": {"Vzz_1e21_V_per_m2": 12.7, "asymmetry": 0.17, "isotope": "105Pd", "quadrupole_coupling_size_MHz": 203, "highest_NQR_line_MHz": 60.6}, "Ge": {"Vzz_1e21_V_per_m2": 1.5, "asymmetry": 0.95, "Vzz_axis": "along a", "isotope": "73Ge", "quadrupole_coupling_size_MHz": 7.12, "highest_NQR_line_MHz": 1.09}}}, "structure": {"cell": {"a": 4.296, "b": 3.916, "c": 10.869}, "sites": [["Y", "2a", 0, 0, 0], ["Y", "2b", 0.5, 0, 0.2764], ["Pd", "2a", 0, 0, 0.7181], ["Ge", "2b", 0.5, 0, 0.556]], "relaxed_in": "r²SCAN", "starting_structure": "a calculated one from the Open Quantum Materials Database"}, "ground_state": {"method": "r²SCAN", "program": "our DFT code", "energy_above_hull_meV_per_atom": 17, "magnetic_order": "none"}, "notes_on_the_results": {"notes": ["By Löwdin's projections, Ge's p orbital along the axis of Vzz holds 1.12 electrons, and the two across it 1.14 each on average. These counts move charge from anions to cations, so they compare only between sites with like neighbours, and to about 0.03 electron. In our tests an imbalance of under 0.2 electron followed the gradient poorly.", "At Y1, Y2 and Pd, a coarser mesh of k-points may change the gradient by up to a quarter, or by 0.04 × 10²¹ V/m² where it is small.", "Where the asymmetry is near 1, Vzz's sign and axis say little.", "The remaining notes are on the crystal's structure and ground state.", "Another structure of this formula, one from Alexandria in space group P2_1/m, lies 9 meV per atom below the crystal."]}, "run_times": {"this_property": ["Our DFT code, r²SCAN single point with electric field gradients, 2 runs (4 atoms): 15 s (4,200 k-points) and 37 s (11,172 k-points) on 16 vCPUs (AMD EPYC).", "Our DFT code, r²SCAN single point (4 atoms, 2,352 k-points): 47 s on 4 vCPUs (AMD EPYC).", "Together these used 17 vCPU-minutes."]}}